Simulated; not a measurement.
{"formula": "YNi2SbO6", "space_group": "R3", "property": "orbital make-up of the electronic states", "method": {"name": "r²SCAN+U (U = 2.4 eV on Ni), with Löwdin's projections of the states", "program": "our DFT code", "known_error": "In our tests on eleven compounds of Cr to Ni, VASP's U, which acts on other orbitals than our DFT code's, gave the d states 1 to 9 points more of the valence edge, in one made the lowest empty state another band's, and moved the d states' centre up by up to 0.4 eV and the anion's p down by up to 0.6 in the five where those were compared, while another choice of orbitals often changes a share by 10 to 60% of itself."}, "notes": ["Our DFT code projects the states on free atoms' orbitals, made orthogonal by Löwdin's method, and our own script averages over energy, so counts and shares are approximate.", "A shell's centre is the mean energy of the middle 80% of its filled states, over all its element's atoms, and its marks are the means around their 10% and 90% points. Its count includes its share of the bonds, so a formally empty shell has one too.", "What a shell has below the lowest energy that is counted, as in the 2s bands of N, O and F, is left out, so its count can be short.", "Energies are from the valence-band top, and states are counted down to −12 eV, or −17 for Sb 5s. A shell may have gaps between its marks, so its centre is a mean and needn't be a level. Weight in a distant band can pull a mark far out, and the centre too.", "The U lowers the filled states of the shell that it acts on and raises the empty ones, so these figures depend on its size.", "The shares of the highest filled and the lowest empty state are means over any states that are degenerate with them. Those within 0.3 eV can differ, since a flatter band nearby can outweigh that state.", "The d shell of Y is wide enough to take in part of the neighbours' states, so its weight in the filled states can be too high.", "These states are calculated without spin–orbit coupling, which would split Sb 5p.", "The remaining notes are on the crystal's structure and ground state.", "In our tests on oxides of divalent Mn or Ni, the gap in r²SCAN with a U was mostly too narrow, by up to 1.8 eV.", "r²SCAN+U can choose the wrong magnetic order, or give one to a crystal that really has none."], "caution": "Some of these results are doubtful; see the notes after them.", "structure": {"cell": {"a": 5.279, "c": 14.329}, "sites": [["Y", "3a", 0, 0, 0], ["Ni", "3a", 0, 0, 0.2065], ["Ni", "3a", 0, 0, 0.7131], ["Sb", "3a", 0, 0, 0.5122], ["O", "9b", 0.0075, 0.3516, 0.7807], ["O", "9b", 0.0625, 0.6958, 0.2723]], "relaxed_in": "r²SCAN+U (U = 2.4 eV on Ni)", "starting_structure": "a calculated one from the Alexandria database"}, "values": {"filled_shells": {"Y 4d": {"electrons_per_atom": 1.2, "centre_eV": -3.39, "lower_mark_eV": -5.6, "upper_mark_eV": -1.3}, "Ni 3d": {"electrons_per_atom": 8.2, "centre_eV": -2.54, "lower_mark_eV": -5.0, "upper_mark_eV": -0.7}, "Sb 5s": {"electrons_per_atom": 0.7, "centre_eV": -8.09, "lower_mark_eV": -8.2, "upper_mark_eV": -5.9}, "Sb 5p": {"electrons_per_atom": 1.1, "centre_eV": -4.86, "lower_mark_eV": -5.7, "upper_mark_eV": -2.5}, "O 2p": {"electrons_per_atom": 5.1, "centre_eV": -2.73, "lower_mark_eV": -5.5, "upper_mark_eV": -0.7}}, "shares_within_0.3_eV_of_the_valence_band_top_percent": {"O 2p": 66, "Ni 3d": 30, "Y 4d": 1, "the rest": 2}, "shares_within_0.3_eV_of_the_conduction_band_bottom_percent": {"O 2p": 21, "Sb 5s": 19, "Sb 5p": 3, "Ni 3d": 3, "Y 4d": 1, "the rest": 54}, "shares_of_the_highest_filled_state_percent": {"O 2p": 70, "Ni 3d": 27, "the rest": 2}, "shares_of_the_lowest_empty_state_percent": {"Sb 5s": 18, "O 2p": 17, "Sb 5p": 3, "Ni 3d": 1, "the rest": 61}}, "ground_state": {"method": "r²SCAN+U", "program": "our DFT code", "energy_above_hull_meV_per_atom": 39, "magnetic_order": "ferrimagnetic"}, "notes_on_the_results": {"notes": ["The rest of the states lies in shells that aren't named, such as most elements' outer s, or in no orbital, as between the atoms. At the conduction-band bottom it is so large that the named shells are a poor description. Most metals' empty p shells aren't projected on, so their neighbours' counts and shares take in part of that weight.", "The remaining notes are on the crystal's structure and ground state.", "Its opposed Ni moments are equal, as in an antiferromagnet, and it counts as ferrimagnetic only because no symmetry relates their sites."]}, "run_times": {"this_property": ["Our DFT code, r²SCAN+U single point with density of states (10 atoms, 6×6×6 k-mesh, 13×13×13 k-mesh for the density of states, spin-polarised): 76 s on 16 vCPUs (AMD EPYC)."]}}